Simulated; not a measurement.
{"material": "amorphous SiO₂/largely crystalline HfO₂ with an oxide layer of 50% Ba and 50% Y, at 3.6×10¹⁴ cations/cm²", "family": "thinner and thicker dipole layers between amorphous silica and largely crystalline hafnia", "design": {"dopant": "Y", "codopant": "Ba", "share": 50, "cations": 4}, "added_cations_1e14_per_cm2": {"Ba": 1.81, "Y": 1.81}, "method": "Learned potentials made this structure. NEP89 quenched the two films, and PET-MAD relaxed them, and then, with every mass set to 25 u, melted the middle of the stack at 5000 K, held it at 3200 K for 4.5 ps, cooled it to 1400 K in 9 ps and then to 100 K, and relaxed it. r²SCAN at 500 eV (PAW, Γ point, dipole correction) then relaxed it for up to 12 steps, towards 0.12 eV/Å. Atoms tagged 0 stayed where the potentials put them, and those tagged 2 moved as one body. The undoped stacks' and crystalline oxides' values were calculated beforehand in the DFT code, with the same PAW files. A threshold shift is the vacuum step of a blank, which is the same stack with a layer of HfO₂, less this stack's. The blank's layer has as many cations as this one. What HSE06 adds to the blank is taken from a blank with eight. No cell was tested for whether bonds still join the silica to the hafnia.", "check_against_measurements": "At this dose the method failed its check. With La, Al and Y, mean shifts from the blank were 0.165 V off, where predicting no shift gives 0.166, though the three came out in the measured order. From the stack with no layer, which wasn't the check's zero, they were 0.05 V off. The measured values were interpolated or scaled from other doses, and the other elements and quantities are unchecked at this one. No measured shift was compared for Ba. Measured with Y alone, in other stacks: −0.14 V for 0.1 nm of its oxide, and −0.22 V for 0.7 nm (Zheng et al., IEEE Transactions on Electron Devices, 2022).", "limits": "There is no silicon channel, gate metal or fixed charge, and the layer was put at the interface by hand. The potentials have no explicit long-range electrostatics. PET-MAD's energies favour large dipoles more than r²SCAN's do, so it probably exaggerates differences between layers. The slab's free faces can set its gap. The melt's height is fixed by an assumed volume for each oxide, which the added thickness mostly repeats.", "note": "This is one small glass. Its step scatters from glass to glass by 0.6 to 1.2 V, depending on the layer, so only the mean of many is a prediction. A state's shares are as the DFT code divides it among the atoms, and another division would give other shares.", "zero_of_the_shifts": "The blank only adds HfO₂ to HfO₂, which should shift nothing, yet its vacuum step lies 0.21 ± 0.05 V from that of the stack with no layer, for an unknown cause. So the zero of these shifts is unsure by about that much, and those from the blank were mostly more negative than the measured ones.", "threshold_shift_of_all_cells_V": {"mean": -0.535, "standard_error": 0.074, "cells": 128, "mean_from_the_stack_with_no_layer": -0.322}, "r2SCAN": {"vacuum_step_hafnia_less_silica_eV": -1.178, "slab_gap_eV": 3.862, "highest_filled_state_shares": {"O": 0.94, "Si": 0.0, "Hf": 0.05, "Y": 0.0, "Ba": 0.0}, "lowest_empty_state_shares": {"O": 0.47, "Si": 0.0, "Hf": 0.53, "Y": 0.0, "Ba": 0.0}, "threshold_shift_V": -0.202, "largest_force_left_eV_per_angstrom": 0.066, "dopants": {"Ba": {"effective_coordination_number": 6.89, "oxygen_bond_angstrom": 2.879, "share_of_its_oxygens_on_Si": 0.6, "share_of_its_oxygens_on_Hf": 0.53}, "Y": {"effective_coordination_number": 4.61, "oxygen_bond_angstrom": 2.229, "share_of_its_oxygens_on_Si": 0.3, "share_of_its_oxygens_on_Hf": 0.8}}, "Si_O_Si_bridges": 45, "oxygens_on_one_Si": 7, "O_O_bonds": 0}, "structure_from_the_learned_potentials": {"cell_angstrom": [10.5, 10.5, 28.0], "elements": "O O Si O O O O O O O Si O O O Si Si O O Si Si O O Si Si O O Si O Si Si O Si Si Si Si Si O Si Si O Si O Si O O O O O Si O O O O O O Si O O O O O O O Si O O Si O O O O O Hf O O Hf O O O O O Hf Hf Hf O Hf O O O O Hf O O O Hf O O Hf Hf O O O O O O O Hf O O O Hf Hf Hf O O O O O O O O Hf O O O Hf Hf Hf O Hf O Hf O O Hf O O O O Hf Hf Hf O O O O Y Ba O Ba Y O O", "tags": "010111010010110100001001011111000111000000000101000011110111110111111000211212212211112222212211112211211212211121122121221121121222211211221221111111111", "positions_angstrom": [[8.918, 8.432, 8.374], [1.944, 8.662, 12.324], [9.775, 1.052, 7.14], [8.104, 10.092, 10.159], [6.58, 8.797, 12.725], [5.799, 0.337, 11.189], [4.837, 8.443, 7.972], [9.375, 9.073, 14.62], [6.283, 1.078, 8.588], [0.777, 1.049, 6.553], [7.371, 7.452, 12.318], [5.702, 6.305, 5.543], [1.072, 0.047, 10.873], [5.063, 6.698, 9.982], [7.134, 6.383, 6.416], [2.647, 9.251, 13.636], [3.78, 4.45, 5.288], [2.109, 9.531, 5.428], [1.842, 8.138, 6.269], [5.511, 2.351, 7.942], [8.233, 6.937, 15.947], [2.535, 3.349, 7.242], [4.111, 5.93, 5.939], [7.897, 3.765, 10.378], [6.579, 3.515, 7.719], [0.188, 7.113, 17.85], [0.551, 1.249, 9.962], [3.852, 5.116, 11.542], [9.287, 7.495, 14.776], [8.99, 8.694, 9.959], [4.159, 5.885, 7.563], [8.142, 3.76, 7.441], [2.794, 3.078, 8.811], [10.437, 3.771, 11.949], [2.355, 5.504, 10.792], [1.666, 8.762, 10.705], [8.94, 2.442, 6.841], [2.239, 0.499, 6.126], [9.228, 8.556, 6.783], [8.087, 7.658, 6.014], [5.133, 6.892, 8.406], [8.111, 5.044, 6.416], [3.501, 2.99, 5.978], [4.367, 2.756, 9.011], [4.866, 2.257, 6.468], [0.135, 2.453, 10.991], [2.849, 6.98, 5.62], [6.409, 4.441, 10.543], [3.508, 9.333, 8.301], [3.264, 0.193, 7.407], [6.653, 6.576, 7.958], [2.259, 8.384, 7.838], [8.156, 7.639, 10.916], [0.048, 8.471, 10.318], [1.132, 4.865, 11.684], [5.69, 10.15, 12.702], [0.204, 7.961, 6.326], [2.406, 4.458, 9.542], [7.64, 2.168, 10.529], [6.247, 6.263, 12.283], [6.193, 0.696, 13.791], [4.093, 9.908, 13.058], [8.663, 4.085, 8.952], [6.966, 0.754, 10.092], [3.061, 9.403, 9.879], [8.908, 4.276, 11.571], [5.369, 5.573, 11.101], [1.933, 1.849, 9.331], [2.139, 7.044, 10.453], [9.102, 10.183, 6.531], [2.8, 1.732, 5.195], [9.939, 0.973, 8.76], [10.292, 8.132, 22.378], [5.008, 10.176, 19.129], [9.053, 3.134, 18.653], [6.792, 2.884, 22.38], [10.031, 4.626, 16.621], [1.545, 4.178, 22.752], [3.292, 1.409, 20.991], [4.653, 5.798, 19.17], [10.29, 9.384, 20.794], [3.292, 2.883, 22.378], [4.275, 7.979, 19.193], [10.396, 1.617, 18.328], [3.041, 8.094, 17.815], [7.533, 6.804, 17.82], [8.542, 1.739, 22.805], [3.292, 6.66, 20.993], [6.793, 6.659, 20.992], [8.54, 9.428, 22.752], [8.542, 5.547, 21.28], [8.419, 8.483, 18.475], [10.293, 6.662, 20.989], [1.541, 1.737, 22.803], [1.724, 7.313, 16.322], [2.831, 8.193, 14.837], [9.591, 0.046, 17.201], [10.371, 4.94, 18.495], [3.292, 8.133, 22.38], [5.041, 1.737, 22.804], [6.546, 10.059, 16.471], [4.343, 3.224, 17.612], [10.291, 1.41, 20.992], [8.503, 5.62, 19.168], [6.209, 3.079, 15.249], [5.042, 6.987, 22.804], [4.452, 4.07, 15.748], [6.791, 9.383, 20.796], [10.291, 4.134, 20.798], [1.637, 5.671, 19.26], [6.948, 10.068, 18.389], [7.048, 1.231, 15.51], [6.793, 8.132, 22.379], [1.186, 0.199, 19.06], [0.853, 1.71, 16.444], [5.038, 4.178, 22.753], [8.538, 4.179, 22.754], [8.907, 1.39, 15.006], [6.792, 1.41, 20.993], [5.98, 7.957, 18.19], [8.544, 6.987, 22.805], [5.042, 0.297, 21.28], [3.106, 3.172, 14.661], [8.656, 0.433, 19.284], [3.292, 4.133, 20.795], [3.086, 4.414, 18.616], [7.133, 3.441, 18.626], [1.54, 0.297, 21.277], [6.828, 1.737, 17.736], [5.042, 5.547, 21.28], [5.041, 9.427, 22.753], [8.54, 0.298, 21.28], [6.791, 4.132, 20.797], [2.661, 5.239, 16.65], [10.351, 9.047, 18.426], [1.54, 9.428, 22.751], [1.304, 3.255, 18.506], [6.952, 4.829, 17.247], [3.292, 9.382, 20.795], [10.292, 2.883, 22.38], [10.448, 0.117, 15.351], [1.541, 5.548, 21.28], [1.54, 6.987, 22.805], [1.011, 9.211, 16.622], [1.787, 0.051, 14.202], [8.392, 6.874, 13.489], [1.028, 3.682, 15.437], [3.239, 0.364, 17.132], [5.412, 5.623, 15.067], [2.794, 1.88, 12.439], [7.344, 5.001, 14.976], [0.24, 6.819, 14.974], [0.153, 3.358, 13.48]]}, "structure_after_r2SCAN": {"cell_angstrom": [10.5, 10.5, 28.0], "elements": "O O Si O O O O O O O Si O O O Si Si O O Si Si O O Si Si O O Si O Si Si O Si Si Si Si Si O Si Si O Si O Si O O O O O Si O O O O O O Si O O O O O O O Si O O Si O O O O O Hf O O Hf O O O O O Hf Hf Hf O Hf O O O O Hf O O O Hf O O Hf Hf O O O O O O O Hf O O O Hf Hf Hf O O O O O O O O Hf O O O Hf Hf Hf O Hf O Hf O O Hf O O O O Hf Hf Hf O O O O Y Ba O Ba Y O O", "tags": "010111010010110100001001011111000111000000000101000011110111110111111000211212212211112222212211112211211212211121122121221121121222211211221221111111111", "positions_angstrom": [[8.918, 8.432, 8.374], [1.889, 8.672, 12.301], [9.775, 1.052, 7.14], [8.145, 10.152, 10.145], [6.511, 8.91, 12.685], [5.761, 0.334, 11.045], [4.837, 8.443, 7.972], [9.332, 9.36, 14.306], [6.283, 1.078, 8.588], [0.777, 1.049, 6.553], [7.303, 7.59, 12.211], [5.702, 6.305, 5.543], [1.056, 0.042, 10.833], [5.059, 6.71, 9.982], [7.134, 6.383, 6.416], [2.594, 9.44, 13.506], [3.78, 4.45, 5.288], [2.109, 9.531, 5.428], [1.842, 8.138, 6.269], [5.511, 2.351, 7.942], [8.169, 7.299, 15.709], [2.535, 3.349, 7.242], [4.111, 5.93, 5.939], [7.899, 3.781, 10.386], [6.579, 3.515, 7.719], [0.024, 7.494, 17.611], [0.554, 1.259, 9.949], [3.844, 5.151, 11.552], [9.264, 7.796, 14.559], [8.978, 8.734, 9.939], [4.159, 5.885, 7.563], [8.142, 3.76, 7.441], [2.794, 3.078, 8.811], [10.454, 3.784, 11.905], [2.352, 5.546, 10.76], [1.638, 8.796, 10.685], [8.94, 2.442, 6.841], [2.239, 0.499, 6.126], [9.228, 8.556, 6.783], [8.087, 7.658, 6.014], [5.133, 6.892, 8.406], [8.111, 5.044, 6.416], [3.501, 2.99, 5.978], [4.367, 2.756, 9.011], [4.866, 2.257, 6.468], [0.119, 2.478, 10.941], [2.849, 6.98, 5.62], [6.407, 4.455, 10.578], [3.508, 9.333, 8.301], [3.264, 0.193, 7.407], [6.653, 6.576, 7.958], [2.259, 8.384, 7.838], [8.026, 7.702, 10.786], [0.012, 8.469, 10.34], [1.106, 4.915, 11.615], [5.611, 10.262, 12.576], [0.204, 7.961, 6.326], [2.441, 4.467, 9.539], [7.63, 2.191, 10.531], [6.258, 6.327, 12.264], [6.024, 0.952, 13.553], [4.02, 10.035, 12.884], [8.663, 4.085, 8.952], [6.983, 0.779, 10.059], [3.051, 9.416, 9.867], [8.907, 4.285, 11.587], [5.365, 5.599, 11.105], [1.937, 1.854, 9.325], [2.137, 7.074, 10.409], [9.102, 10.183, 6.531], [2.8, 1.732, 5.195], [9.939, 0.973, 8.76], [10.148, 8.579, 22.063], [4.87, 10.617, 18.812], [8.864, 3.538, 18.352], [6.647, 3.332, 22.066], [9.937, 4.973, 16.324], [1.4, 4.625, 22.438], [3.147, 1.856, 20.676], [4.526, 6.272, 18.882], [10.146, 9.831, 20.48], [3.147, 3.33, 22.064], [4.152, 8.438, 18.94], [10.218, 2.009, 18.013], [2.85, 8.521, 17.637], [7.345, 7.205, 17.527], [8.398, 2.186, 22.49], [3.147, 7.107, 20.678], [6.648, 7.106, 20.678], [8.396, 9.875, 22.438], [8.398, 5.994, 20.965], [8.258, 8.873, 18.157], [10.148, 7.109, 20.674], [1.396, 2.184, 22.488], [1.609, 7.646, 16.166], [2.828, 8.503, 14.788], [9.43, 0.431, 16.868], [10.198, 5.333, 18.197], [3.148, 8.58, 22.065], [4.897, 2.184, 22.489], [6.449, 10.383, 16.145], [4.527, 3.751, 17.589], [10.147, 1.858, 20.677], [8.348, 6.06, 18.861], [6.182, 3.438, 14.942], [4.898, 7.434, 22.49], [4.51, 4.436, 15.626], [6.646, 9.83, 20.481], [10.146, 4.581, 20.483], [1.508, 6.065, 18.948], [6.811, 10.46, 18.06], [6.967, 1.559, 15.212], [6.649, 8.579, 22.065], [1.026, 0.624, 18.755], [0.736, 2.007, 16.161], [4.893, 4.625, 22.438], [8.394, 4.626, 22.44], [8.786, 1.66, 14.607], [6.648, 1.857, 20.678], [5.814, 8.394, 17.875], [8.4, 7.434, 22.49], [4.897, 0.744, 20.965], [3.166, 3.347, 14.694], [8.547, 0.82, 18.966], [3.147, 4.58, 20.48], [2.973, 4.825, 18.354], [6.897, 3.809, 18.298], [1.396, 0.744, 20.962], [6.757, 2.081, 17.38], [4.897, 5.994, 20.966], [4.897, 9.874, 22.438], [8.396, 0.745, 20.965], [6.647, 4.579, 20.482], [2.64, 5.586, 16.414], [10.176, 9.457, 18.146], [1.395, 9.875, 22.436], [1.191, 3.663, 18.121], [6.827, 5.209, 16.928], [3.148, 9.829, 20.481], [10.148, 3.33, 22.066], [10.341, 0.455, 15.027], [1.396, 5.995, 20.966], [1.396, 7.434, 22.49], [0.852, 9.554, 16.356], [1.756, 0.287, 13.982], [8.418, 7.068, 13.301], [1.07, 3.992, 15.33], [3.06, 0.634, 16.749], [5.332, 5.98, 14.822], [2.922, 2.136, 12.429], [7.283, 5.373, 14.665], [0.218, 7.136, 14.76], [0.29, 3.357, 13.406]]}, "run_times": ["melt and quench of 2 cells with the learned potential PET-MAD, 64 runs (153 atoms): 1,870 to 5,090 s each on 4 vCPUs (AMD EPYC, Intel Xeon).", "r²SCAN relaxation, 128 runs (153 atoms): 103 to 1,250 s each on 16 vCPUs (AMD EPYC, Intel Xeon).", "HSE06 single point, 4 runs (153 atoms): 381 to 768 s each on 16 vCPUs (AMD EPYC, Intel Xeon)."]}